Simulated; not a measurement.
{"material": "amorphous SiO₂/largely crystalline HfO₂ with an oxide layer of 75% Zr and 25% Dy", "family": "dipole layers between amorphous silica and largely crystalline hafnia", "design": {"dopant": "Dy", "codopant": "Zr", "share": 75}, "added_cations_1e14_per_cm2": {"Dy": 1.81, "Zr": 5.44}, "method": "Learned potentials made this structure. NEP89 quenched the two films, and PET-MAD relaxed them, and then, with every mass set to 25 u, melted the middle of the stack at 5000 K, held it at 3200 K for 4.5 ps, cooled it to 1400 K in 9 ps and then to 100 K, and relaxed it. r²SCAN in our DFT code at 500 eV (PAW, Γ point, dipole correction) then relaxed it for up to 12 steps, towards 0.12 eV/Å. Atoms tagged 0 stayed where the potentials put them, and those tagged 2 moved as one body. The undoped stacks' and crystalline oxides' values were calculated beforehand in our DFT code, with the same PAW files. A threshold shift is the vacuum step of a blank, which is the same stack with a layer of HfO₂, less this stack's. The learned potential is poor for open 4f shells, so it melted Y in place of Dy, and only the DFT relaxation tells the two apart. There Dy is trivalent, with its 4f electrons held in the core, so their levels are left out of the gap.", "check_against_measurements": "This method missed its check: for six elements, differences between mean shifts were 0.32 V off, where 0.25 was allowed and predicting no change gives 0.44. That supports a large change's direction, and not its size. The other quantities are unchecked. Measured with Dy alone, in other stacks: about −0.25 V from a 1 nm cap, of which an unknown share reached the interface (Van Elshocht et al., Journal of Vacuum Science and Technology B 27, 209, 2009). No measured shift was compared for Zr.", "limits": "There is no silicon channel, gate metal or fixed charge, and the layer was put at the interface by hand. The potentials have no explicit long-range electrostatics. PET-MAD's energies favour large dipoles more than r²SCAN's do, so it probably exaggerates differences between layers. The slab's free faces can set its gap. The melt's height is fixed by an assumed volume for each oxide, which the added thickness mostly repeats.", "note": "This is one small glass. Its step scatters from glass to glass by 0.6 to 1.2 V, depending on the layer, so only the mean of many is a prediction. A state's shares are as our DFT code divides it among the atoms, and another division would give other shares.", "caution": "Some of these results are doubtful; see the notes after them.", "zero_of_the_shifts": "The blank only adds HfO₂ to HfO₂, which should shift nothing, yet its vacuum step lies 0.26 ± 0.05 V from that of the stack with no layer, for an unknown cause. So the zero of these shifts is unsure by about that much, and those from the blank were mostly more negative than the measured ones. This layer's mean shift is negative from the blank and positive from the stack with no layer, so the calculation doesn't show which way it moves a threshold.", "threshold_shift_of_all_cells_V": {"mean": -0.199, "standard_error": 0.063, "cells": 128, "mean_from_the_stack_with_no_layer": 0.065}, "r2SCAN": {"vacuum_step_hafnia_less_silica_eV": -2.131, "slab_gap_eV": 4.195, "highest_filled_state_shares": {"O": 0.95, "Si": 0.03, "Hf": 0.0, "Zr": 0.0, "Dy": 0.01}, "lowest_empty_state_shares": {"O": 0.39, "Si": 0.0, "Hf": 0.59, "Zr": 0.02, "Dy": 0.0}, "threshold_shift_V": 0.187, "largest_force_left_eV_per_angstrom": 0.108, "dopants": {"Dy": {"effective_coordination_number": 4.85, "oxygen_bond_angstrom": 2.21, "share_of_its_oxygens_on_Si": 0.3, "share_of_its_oxygens_on_Hf": 0.7}, "Zr": {"effective_coordination_number": 5.93, "oxygen_bond_angstrom": 2.121, "share_of_its_oxygens_on_Si": 0.41, "share_of_its_oxygens_on_Hf": 0.67}}, "Si_O_Si_bridges": 39, "oxygens_on_one_Si": 18, "O_O_bonds": 0}, "structure_from_the_learned_potentials": {"cell_angstrom": [10.5, 10.5, 29.0], "elements": "O O O O O Si Si O Si Si Si Si O O O O O O Si O O O Si O Si Si O Si Si O O O O O O Si O O O O Si O O O O Si Si Si O O O Si Si Si O O O O O O O Si O O O Si O O Si Si O O Hf Hf O Hf Hf O Hf O O O O O Hf O O O O Hf O O Hf Hf Hf Hf Hf O Hf O O Hf Hf O O O O O O O O Hf O O Hf O Hf O O O O O Hf O O Hf O O O O O Hf O O O O Hf O Hf O O O Hf O O O Zr O O Zr Zr Dy O O O O Zr Zr Dy O O O O O Zr O O", "tags": "11100010101011010011110001001100010111001110101101010011110111000111000021212112221112111112212111112221211122222222222121111112212221112112122211111111111111111111111", "positions_angstrom": [[7.417, 0.715, 9.697], [1.198, 7.846, 9.615], [1.347, 10.136, 14.611], [3.056, 2.138, 5.194], [9.836, 2.84, 7.487], [6.588, 8.017, 8.444], [8.773, 9.392, 11.931], [6.633, 6.939, 7.24], [2.789, 8.231, 9.326], [5.746, 5.693, 6.752], [4.457, 2.361, 10.979], [9.728, 3.36, 5.932], [9.312, 9.636, 10.416], [4.643, 0.084, 13.846], [7.892, 8.933, 8.289], [3.535, 8.347, 10.738], [4.562, 0.267, 6.361], [6.863, 2.815, 7.427], [7.922, 6.762, 10.85], [2.947, 2.056, 10.526], [5.289, 1.006, 11.331], [6.727, 7.434, 9.966], [1.737, 2.535, 6.028], [1.404, 1.349, 7.104], [3.181, 6.99, 6.607], [0.388, 6.458, 9.803], [0.522, 5.616, 8.436], [4.098, 9.515, 7.228], [0.526, 0.446, 13.466], [5.854, 7.57, 13.476], [2.936, 9.624, 8.38], [5.341, 8.984, 8.117], [10.031, 4.957, 6.058], [1.336, 0.674, 12.06], [1.696, 6.51, 6.206], [1.398, 1.844, 10.932], [6.088, 3.465, 14.127], [1.336, 4.475, 13.724], [3.284, 7.019, 8.242], [5.412, 4.876, 8.113], [5.425, 0.271, 15.194], [0.557, 1.535, 9.6], [7.316, 5.391, 11.438], [1.871, 3.975, 6.796], [4.425, 3.438, 12.177], [6.883, 3.196, 5.832], [0.597, 4.574, 12.274], [4.472, 3.757, 13.78], [3.531, 8.483, 6.105], [9.568, 4.908, 12.851], [0.426, 2.668, 5.072], [6.65, 6.972, 14.698], [5.512, 3.273, 8.227], [0.095, 1.511, 8.059], [9.272, 6.591, 9.983], [8.505, 7.753, 12.116], [0.956, 5.691, 11.15], [9.776, 9.935, 13.061], [6.562, 4.777, 5.703], [7.343, 10.143, 12.08], [7.571, 2.328, 11.857], [8.523, 10.18, 9.077], [9.449, 0.382, 7.962], [4.343, 6.039, 6.027], [8.344, 2.953, 5.224], [6.918, 0.98, 11.235], [5.366, 2.96, 9.782], [7.546, 5.672, 14.258], [0.892, 5.282, 6.898], [4.426, 1.811, 5.985], [4.299, 2.592, 7.408], [5.72, 2.302, 5.137], [7.37, 1.795, 23.498], [7.4, 2.838, 19.658], [2.117, 0.651, 23.917], [0.019, 3.185, 19.796], [3.869, 1.802, 23.498], [2.333, 7.0, 19.745], [0.541, 8.435, 19.644], [2.114, 5.905, 23.925], [0.366, 3.055, 21.919], [9.117, 8.345, 23.867], [5.313, 3.897, 16.658], [0.94, 9.35, 17.946], [3.946, 3.176, 19.879], [5.621, 0.651, 23.921], [9.138, 1.832, 19.567], [0.122, 1.881, 14.111], [6.826, 1.788, 17.943], [7.458, 8.441, 19.543], [4.714, 1.118, 16.426], [0.364, 5.58, 22.111], [3.864, 7.055, 23.495], [4.281, 7.997, 16.62], [9.117, 9.712, 22.389], [5.26, 0.542, 18.507], [9.513, 6.641, 14.158], [5.663, 4.349, 20.06], [5.714, 5.352, 18.177], [0.846, 7.153, 13.801], [9.114, 5.903, 23.928], [0.366, 1.798, 23.498], [5.618, 9.716, 22.392], [5.582, 9.393, 20.222], [5.616, 5.907, 23.925], [0.11, 6.618, 18.916], [3.448, 7.888, 14.756], [1.389, 2.015, 16.594], [7.369, 0.33, 22.1], [5.616, 3.093, 23.872], [9.118, 3.09, 23.881], [2.116, 9.719, 22.389], [2.113, 8.346, 23.861], [0.366, 8.306, 21.908], [7.367, 7.052, 23.497], [0.366, 0.333, 22.103], [9.116, 4.462, 22.406], [7.376, 3.053, 21.919], [5.613, 8.347, 23.867], [2.016, 3.992, 20.205], [3.867, 8.307, 21.909], [3.517, 1.842, 18.499], [0.81, 0.098, 16.471], [3.908, 9.478, 18.018], [6.964, 0.86, 15.266], [7.882, 9.463, 16.44], [7.189, 6.524, 19.104], [7.371, 8.302, 21.911], [3.866, 5.579, 22.112], [3.698, 4.544, 18.354], [3.87, 0.333, 22.105], [5.617, 4.467, 22.403], [2.118, 3.092, 23.873], [8.621, 8.111, 17.71], [0.224, 4.165, 18.055], [9.409, 0.163, 16.33], [0.365, 7.054, 23.495], [2.519, 6.864, 16.855], [3.758, 8.388, 19.796], [9.115, 0.646, 23.919], [9.195, 9.192, 20.224], [7.368, 5.579, 22.111], [2.114, 4.466, 22.401], [3.868, 3.055, 21.916], [7.489, 4.176, 17.964], [2.167, 9.554, 20.316], [1.837, 5.579, 18.306], [8.764, 3.344, 15.496], [9.017, 4.33, 20.274], [3.436, 2.928, 16.632], [2.297, 6.16, 14.84], [8.995, 5.841, 17.804], [5.741, 9.278, 15.844], [6.842, 9.775, 18.145], [3.591, 2.735, 14.652], [4.715, 7.098, 18.465], [7.619, 4.063, 12.85], [0.308, 3.437, 15.428], [4.222, 8.748, 12.816], [0.688, 3.162, 11.534], [3.975, 5.267, 14.059], [10.112, 5.682, 15.751], [5.907, 6.672, 16.163], [5.575, 1.777, 20.096], [6.985, 2.786, 16.169], [2.068, 4.478, 16.227], [8.046, 7.937, 15.006]]}, "structure_after_r2SCAN": {"cell_angstrom": [10.5, 10.5, 29.0], "elements": "O O O O O Si Si O Si Si Si Si O O O O O O Si O O O Si O Si Si O Si Si O O O O O O Si O O O O Si O O O O Si Si Si O O O Si Si Si O O O O O O O Si O O O Si O O Si Si O O Hf Hf O Hf Hf O Hf O O O O O Hf O O O O Hf O O Hf Hf Hf Hf Hf O Hf O O Hf Hf O O O O O O O O Hf O O Hf O Hf O O O O O Hf O O Hf O O O O O Hf O O O O Hf O Hf O O O Hf O O O Zr O O Zr Zr Dy O O O O Zr Zr Dy O O O O O Zr O O", "tags": "11100010101011010011110001001100010111001110101101010011110111000111000021212112221112111112212111112221211122222222222121111112212221112112122211111111111111111111111", "positions_angstrom": [[7.395, 0.721, 9.656], [1.151, 7.894, 9.547], [1.278, 10.168, 14.524], [3.056, 2.138, 5.194], [9.836, 2.84, 7.487], [6.588, 8.017, 8.444], [8.724, 9.393, 11.875], [6.633, 6.939, 7.24], [2.751, 8.231, 9.286], [5.746, 5.693, 6.752], [4.421, 2.329, 10.898], [9.728, 3.36, 5.932], [9.303, 9.652, 10.391], [4.528, 0.228, 13.658], [7.892, 8.933, 8.289], [3.497, 8.33, 10.685], [4.562, 0.267, 6.361], [6.863, 2.815, 7.427], [7.896, 6.711, 10.815], [2.934, 1.974, 10.413], [5.256, 0.979, 11.26], [6.703, 7.418, 9.96], [1.737, 2.535, 6.028], [1.404, 1.349, 7.104], [3.181, 6.99, 6.607], [0.365, 6.499, 9.76], [0.522, 5.616, 8.436], [4.098, 9.515, 7.228], [0.46, 0.482, 13.383], [5.836, 7.608, 13.263], [2.936, 9.624, 8.38], [5.341, 8.984, 8.117], [10.031, 4.957, 6.058], [1.293, 0.684, 12.001], [1.696, 6.51, 6.206], [1.398, 1.847, 10.88], [5.977, 3.504, 13.976], [1.31, 4.519, 13.623], [3.284, 7.019, 8.242], [5.412, 4.876, 8.113], [5.35, 0.372, 14.978], [0.508, 1.531, 9.596], [7.339, 5.333, 11.414], [1.871, 3.975, 6.796], [4.301, 3.456, 12.031], [6.883, 3.196, 5.832], [0.597, 4.615, 12.166], [4.378, 3.818, 13.606], [3.531, 8.483, 6.105], [9.576, 4.961, 12.719], [0.426, 2.668, 5.072], [6.6, 7.026, 14.506], [5.512, 3.273, 8.227], [0.095, 1.511, 8.059], [9.251, 6.592, 9.944], [8.485, 7.749, 12.055], [0.989, 5.744, 11.079], [9.699, 9.968, 13.016], [6.562, 4.777, 5.703], [7.272, 10.101, 12.01], [7.554, 2.281, 11.846], [8.511, 10.19, 9.056], [9.449, 0.382, 7.962], [4.343, 6.039, 6.027], [8.344, 2.953, 5.224], [6.884, 0.967, 11.186], [5.391, 2.939, 9.768], [7.496, 5.724, 14.132], [0.892, 5.282, 6.898], [4.426, 1.811, 5.985], [4.299, 2.592, 7.408], [5.72, 2.302, 5.137], [7.216, 1.904, 23.202], [7.273, 2.949, 19.39], [1.963, 0.761, 23.622], [-0.122, 3.286, 19.492], [3.716, 1.911, 23.202], [2.188, 7.112, 19.454], [0.376, 8.496, 19.38], [1.96, 6.014, 23.63], [0.213, 3.164, 21.623], [8.963, 8.454, 23.571], [5.189, 3.978, 16.442], [0.816, 9.383, 17.694], [3.819, 3.286, 19.602], [5.468, 0.76, 23.625], [9.008, 1.934, 19.307], [0.067, 1.919, 14.028], [6.74, 1.858, 17.716], [7.315, 8.534, 19.274], [4.656, 1.224, 16.211], [0.211, 5.69, 21.815], [3.711, 7.164, 23.2], [4.193, 8.109, 16.367], [8.964, 9.822, 22.093], [5.154, 0.638, 18.276], [9.452, 6.713, 13.962], [5.544, 4.457, 19.795], [5.585, 5.466, 17.909], [0.776, 7.218, 13.621], [8.961, 6.012, 23.632], [0.212, 1.907, 23.203], [5.465, 9.825, 22.097], [5.419, 9.532, 19.94], [5.463, 6.016, 23.629], [-0.023, 6.655, 18.68], [3.394, 7.972, 14.51], [1.288, 2.14, 16.464], [7.216, 0.439, 21.804], [5.463, 3.203, 23.577], [8.964, 3.199, 23.585], [1.962, 9.828, 22.093], [1.96, 8.455, 23.566], [0.212, 8.416, 21.613], [7.214, 7.161, 23.202], [0.212, 0.442, 21.807], [8.963, 4.571, 22.11], [7.223, 3.162, 21.624], [5.459, 8.457, 23.572], [1.861, 4.111, 19.898], [3.714, 8.416, 21.613], [3.4, 1.918, 18.267], [0.705, 0.224, 16.319], [3.769, 9.594, 17.728], [6.894, 0.938, 15.059], [7.794, 9.57, 16.207], [7.064, 6.614, 18.844], [7.218, 8.411, 21.615], [3.712, 5.689, 21.816], [3.578, 4.657, 18.111], [3.717, 0.442, 21.809], [5.463, 4.577, 22.107], [1.965, 3.202, 23.577], [8.532, 8.224, 17.507], [0.033, 4.215, 17.716], [9.306, 0.294, 16.184], [0.211, 7.163, 23.199], [2.442, 6.968, 16.612], [3.59, 8.511, 19.5], [8.962, 0.756, 23.623], [9.044, 9.306, 19.953], [7.215, 5.688, 21.816], [1.96, 4.575, 22.106], [3.715, 3.164, 21.62], [7.375, 4.265, 17.67], [1.996, 9.669, 20.028], [1.7, 5.663, 18.028], [8.581, 3.43, 15.04], [8.882, 4.435, 19.972], [3.315, 3.007, 16.417], [2.248, 6.253, 14.623], [8.853, 5.954, 17.538], [5.659, 9.359, 15.576], [6.696, 9.842, 17.869], [3.469, 2.807, 14.466], [4.602, 7.216, 18.224], [7.667, 4.0, 12.866], [0.195, 3.556, 15.288], [4.247, 8.849, 12.637], [0.741, 3.199, 11.452], [3.925, 5.338, 13.879], [10.018, 5.736, 15.565], [5.823, 6.754, 15.958], [5.451, 1.901, 19.845], [6.861, 2.88, 15.948], [1.973, 4.584, 16.044], [7.978, 8.005, 14.835]]}, "notes_on_the_results": {"known_limit": "Where our DFT code holds a lanthanide's 4f shell in the core, it uses pslibrary's PAW files with an added f projector. That projector was set by agreement with VASP, so a repeat in VASP isn't wholly independent. "}, "run_times": ["melt and quench of 2 cells with the learned potential PET-MAD, 64 runs (167 atoms): 2,020 to 5,222 s each on 4 vCPUs (AMD EPYC, Intel Xeon).", "r²SCAN relaxation in our DFT code, 128 runs (167 atoms): 122 to 805 s each on 16 vCPUs (AMD EPYC, Intel Xeon).", "HSE06 single point in our DFT code, 4 runs (167 atoms): 458 to 646 s each on 16 vCPUs (AMD EPYC)."]}